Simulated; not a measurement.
{"case": "Cu as an interstitial at the interface of Si₀.₇₅Ge₀.₂₅ on Si(110)", "method": "The results below are calculated by density functional theory, and not measured. Each follows the name of its functional. The learned potential PET-MAD relaxed 178 starting structures. From its lowest, the roomiest holes and displacements of the best, r²SCAN in our DFT code (PAW, 500 eV, Gaussian smearing of 0.1 eV) relaxed 47 to 0.02 eV/Å on a shifted 3×3 k-mesh, and gave the listed sites' values on 7×7. The cell keeps the clean superlattice's size. HSE06, also in our DFT code, ran on the whole cell at r²SCAN's structures. Its value is its difference from r²SCAN on 3×3, added to r²SCAN's. Taking that on 2×2 instead moves the energies and shifts that are given by up to 0.01 eV. Band edges are the bulk crystal's in the same functional, placed in the cell by the potential at its atoms. For the lower density, only each region's lowest site, and any undistorted rival of a distorted one, were relaxed again by r²SCAN in a wider cell, with spin where they had it and values on 3×4. The meshes leave a change of under about 0.03 eV between the densities unresolved. A site has spin only where a moment is given. Nothing has spin–orbit coupling.", "check_against_measurements": "Eight partition energies, of B, P and As between Si or Ge and SiGe and of Be and Zn at junctions on GaAs and InP, were compared with values worked out from measured concentrations, after scaling to the measured alloy where that differed. r²SCAN had the preferred side right in all eight and missed them by 0.05 eV (root mean square), and HSE06 by 0.07 eV, against 0.12 eV for guessing no preference. Arsenic was tested only against Ge, and the values on Si are means over two ordered alloys, of which that with 25% Ge gave P no preference. No measurement tested the segregation energies to the interface itself, the shifts, the offsets, any interstitial, any other dopant or host, or any other sort of junction.", "numerical_checks": "In 13 cases at such junctions, r²SCAN single points in VASP came within 0.02 eV of our DFT code's for one segregation energy each and any shift, and a finer k-mesh moved those by up to 0.02 eV. A longer search found no lower site for that energy. In eight more, with Li, Na, Cu, Br, Tl, Pb, Sc and Cd, r²SCAN in VASP came within 0.03 eV.", "limits": "This is one ordered interface at 0 K, with one dopant atom in each cell. It has no steps, dislocations, vacancies, clusters or second phases, which can dominate a real sample, and nothing tests whether so much of the dopant would dissolve.", "interface": "Calculated figures here are r²SCAN's, unless another method is named. The cell is a coherent (110) superlattice of 27 Å of Si and 27 Å of Si₀.₇₅Ge₀.₂₅, in the diamond structure, at r²SCAN's lattice constant of Si (a = 5.444 Å). The Si₀.₇₅Ge₀.₂₅ is compressed by 0.9% in the plane. The Si₀.₇₅Ge₀.₂₅ is an ordered stand-in for the random alloy, in which every atom has one Ge and three Si neighbours. The atoms and the period were relaxed in r²SCAN from the ideal lattice's sites. No intermixed or stepped interface was tried, and there are no dislocations.", "definitions": "The segregation energy is that of the cell with Cu on the lowest site found at the interface, less that with it on the lowest found in one side's interior, both as an interstitial. It is negative where the dopant prefers the interface, which reaches from about 3.9 Å under the boundary to 3.9 Å over it. The boundary is the height at which Si, below, meets Si₀.₇₅Ge₀.₂₅. The energies in sites count from that lowest site at the interface. Every cell is neutral and has one dopant, so in an interior too the dopants form a sheet. Its carriers can pass to the other side, 1 to 2 nm away, so that reference isn't a bulk crystal's at a set Fermi level. The shift is the rise that the dopant gives to the bands of Si₀.₇₅Ge₀.₂₅ against those of Si, from the electrostatic potential at each side's deep atoms, followed along its slope to the boundary. Only one of the cell's two interfaces is doped. An offset is the edge of Si₀.₇₅Ge₀.₂₅ less that of Si. Cu was also tried in place of Ge or Si, with DFT only where the potential put that near the lowest. Sites that replace different atoms are compared at the chemical potentials that the crystals Si and Si₃Ge set.", "warnings": ["The alloy is one ordered arrangement. In r²SCAN two such alloys on Si departed from a steady trend with Ge by about 0.1 eV in the conduction offset and 0.06 eV in donors' energies, so smaller values needn't have a random alloy's sign."], "dopant_density_in_1e14_per_cm2": 1.19, "segregation_energy_eV": {"from the interior of Si": {"r2SCAN": -0.02, "HSE06": -0.01}, "from the interior of Si₀.₇₅Ge₀.₂₅": {"r2SCAN": -0.08, "HSE06": -0.06}}, "band_offset_shift_eV": {"r2SCAN": null, "HSE06": null}, "lowest_site_at_the_interface": {"relaxed_in": "r2SCAN", "place": "the interface", "sort": "as an interstitial", "height_over_the_boundary_A": 0.9, "neighbours": "10 Si at 2.38 to 2.83 Å"}, "partition_energy_eV": {"inside Si₀.₇₅Ge₀.₂₅ less inside Si": {"r2SCAN": 0.07, "HSE06": 0.05}}, "band_offsets_eV": {"r2SCAN": {"clean": {"valence": 0.18, "conduction": -0.09}}, "HSE06": {"clean": {"valence": 0.2, "conduction": -0.09}}}, "at_a_lower_density_in_r2SCAN": {"dopant_density_in_1e14_per_cm2": 0.6, "segregation_energy_eV": {"from the interior of Si": -0.02, "from the interior of Si₀.₇₅Ge₀.₂₅": -0.08}, "band_offset_shift_eV": null, "neighbours_at_the_interface": "10 Si at 2.38 to 2.84 Å"}, "sites": [{"relaxed_in": "r2SCAN", "place": "the interior of Si", "sort": "as an interstitial", "height_over_the_boundary_A": -14.4, "neighbours": "10 Si at 2.42 to 2.74 Å", "counts_as_the_interface": false, "energy_eV": {"r2SCAN": 0.02, "HSE06": 0.01}}, {"relaxed_in": "r2SCAN", "place": "the interior of Si", "sort": "as an interstitial", "height_over_the_boundary_A": -12.5, "neighbours": "10 Si at 2.42 to 2.74 Å", "counts_as_the_interface": false, "energy_eV": {"r2SCAN": 0.02}}, {"relaxed_in": "r2SCAN", "place": "the interface", "sort": "as an interstitial", "height_over_the_boundary_A": -3.0, "neighbours": "10 Si at 2.40 to 2.80 Å", "counts_as_the_interface": true, "energy_eV": {"r2SCAN": 0.01, "HSE06": 0.0}, "band_offset_shift_eV": {"r2SCAN": null, "HSE06": null}}, {"relaxed_in": "r2SCAN", "place": "the interface", "sort": "as an interstitial", "height_over_the_boundary_A": -2.9, "neighbours": "10 Si at 2.42 to 2.74 Å", "counts_as_the_interface": true, "energy_eV": {"r2SCAN": 0.02}, "band_offset_shift_eV": {"r2SCAN": null}}, {"relaxed_in": "r2SCAN", "place": "the interface", "sort": "as an interstitial", "height_over_the_boundary_A": -1.0, "neighbours": "10 Si at 2.41 to 2.78 Å", "counts_as_the_interface": true, "energy_eV": {"r2SCAN": 0.05}, "band_offset_shift_eV": {"r2SCAN": null}}, {"relaxed_in": "r2SCAN", "place": "the interface", "sort": "as an interstitial", "height_over_the_boundary_A": 0.9, "neighbours": "10 Si at 2.38 to 2.83 Å", "counts_as_the_interface": true, "energy_eV": {"r2SCAN": 0.0, "HSE06": 0.0}, "band_offset_shift_eV": {"r2SCAN": null, "HSE06": null}}, {"relaxed_in": "r2SCAN", "place": "the interior of Si₀.₇₅Ge₀.₂₅", "sort": "as an interstitial", "height_over_the_boundary_A": 12.8, "neighbours": "9 Si at 2.38 to 2.84 Å and 1 Ge at 2.52 Å", "counts_as_the_interface": false, "energy_eV": {"r2SCAN": 0.08}}, {"relaxed_in": "r2SCAN", "place": "the interior of Si₀.₇₅Ge₀.₂₅", "sort": "as an interstitial", "height_over_the_boundary_A": 14.5, "neighbours": "9 Si at 2.38 to 2.84 Å and 1 Ge at 2.52 Å", "counts_as_the_interface": false, "energy_eV": {"r2SCAN": 0.08, "HSE06": 0.06}}], "change_in_an_electrons_potential_energy": {"about": "In r²SCAN, with the dopant on that lowest site: the median over the other atoms in slices of 4 Å, against the deep atoms of Si.", "height_over_the_boundary_A": [-25, -21, -17, -13, -10, -6, -2, 2, 6, 10, 14, 18, 21, 25], "eV": [0.02, 0.02, 0.01, 0.0, -0.01, -0.05, -0.12, -0.18, -0.07, -0.02, 0.0, 0.01, 0.02, 0.02]}, "why_null": ["For r²SCAN's shift, HSE06's shift, the lower density's shift and a shift in sites: the doped cell has a partly filled band or bent bands, so that the shift depends on where it's read."], "structures": {"about": "Cartesian positions in Å, both relaxed in r²SCAN. The doped one has the lowest site at the interface, and began from PET-MAD's relaxed structure. Atoms count from 1.", "cell": [[9.4299, 0.0, 0.0], [3.1433, 8.8906, 0.0], [0.0, 0.0, 54.2579]], "boundary_z": 26.69, "clean": ["Si -0.015 0.019 0.723", "Si 6.272 4.464 0.723", "Si 7.082 6.674 0.694", "Si 0.796 2.229 0.694", "Si 7.061 -0.008 0.693", "Si 3.918 4.437 0.693", "Si 3.150 2.212 0.707", "Si 9.436 6.657 0.707", "Si 3.925 7.783 2.631", "Si 7.069 3.338 2.630", "Si 6.284 7.782 2.619", "Si 9.428 3.337 2.619", "Si 6.284 1.113 2.619", "Si 3.141 5.558 2.619", "Si 3.930 1.110 2.634", "Si 10.217 5.555 2.634", "Si 3.139 2.227 4.552", "Si 9.427 6.672 4.551", "Si 7.069 6.668 4.545", "Si 0.782 2.223 4.546", "Si 7.073 0.002 4.546", "Si 3.929 4.448 4.546", "Si 0.000 0.000 4.557", "Si 6.286 4.445 4.557", "Si 3.926 1.113 6.475", "Si 10.213 5.559 6.475", "Si 6.285 7.780 6.472", "Si 9.428 3.336 6.473", "Si 3.928 7.780 6.479", "Si 7.071 3.335 6.480", "Si 6.285 1.113 6.472", "Si 3.141 5.558 6.472", "Si -0.002 0.001 8.402", "Si 6.284 4.447 8.402", "Si 7.071 6.669 8.398", "Si 0.784 2.224 8.399", "Si 7.070 0.001 8.398", "Si 3.926 4.446 8.398", "Si 3.141 2.224 8.400", "Si 9.428 6.669 8.401", "Si 3.927 7.781 10.326", "Si 7.070 3.336 10.326", "Si 6.285 7.781 10.324", "Si 9.428 3.336 10.324", "Si 6.285 1.113 10.324", "Si 3.142 5.558 10.324", "Si 3.928 1.112 10.325", "Si 10.214 5.558 10.325", "Si 3.141 2.223 12.250", "Si 9.428 6.669 12.249", "Si 7.070 6.669 12.249", "Si 0.784 2.224 12.249", "Si 7.070 0.001 12.249", "Si 3.927 4.446 12.249", "Si -0.002 0.001 12.250", "Si 6.284 4.446 12.251", "Si 3.927 1.113 14.175", "Si 10.214 5.558 14.175", "Si 6.285 7.781 14.175", "Si 9.428 3.335 14.175", "Si 3.928 7.780 14.174", "Si 7.071 3.335 14.174", "Si 6.285 1.112 14.175", "Si 3.142 5.558 14.175", "Si -0.001 0.001 16.098", "Si 6.285 4.446 16.099", "Si 7.071 6.669 16.100", "Si 0.784 2.223 16.100", "Si 7.071 0.001 16.101", "Si 3.927 4.447 16.100", "Si 3.142 2.224 16.099", "Si 9.428 6.669 16.100", "Si 3.928 7.780 18.023", "Si 7.071 3.335 18.023", "Si 6.285 7.780 18.025", "Si 9.429 3.335 18.026", "Si 6.285 1.112 18.026", "Si 3.142 5.557 18.027", "Si 3.927 1.113 18.024", "Si 10.214 5.557 18.024", "Si 3.142 2.222 19.949", "Si 9.429 6.668 19.949", "Si 7.071 6.670 19.952", "Si 0.785 2.224 19.952", "Si 7.071 0.000 19.952", "Si 3.929 4.445 19.952", "Si -0.001 0.002 19.945", "Si 6.285 4.447 19.945", "Si 3.930 1.110 21.873", "Si 10.217 5.555 21.873", "Si 6.284 7.779 21.879", "Si 9.427 3.334 21.879", "Si 3.926 7.782 21.868", "Si 7.070 3.336 21.867", "Si 6.287 1.113 21.878", "Si 3.144 5.558 21.877", "Si 0.000 -0.002 23.793", "Si 6.287 4.443 23.793", "Si 7.073 6.667 23.804", "Si 0.787 2.222 23.804", "Si 7.071 0.000 23.804", "Si 3.929 4.446 23.805", "Si 3.141 2.227 23.791", "Si 9.427 6.672 23.791", "Si 3.941 7.763 25.700", "Si 7.084 3.317 25.700", "Si 6.295 7.789 25.729", "Si 9.438 3.343 25.729", "Si 6.274 1.107 25.730", "Si 3.131 5.552 25.730", "Si 3.920 1.123 25.716", "Si 10.207 5.568 25.717", "Si 3.149 2.214 27.658", "Si 9.435 6.659 27.658", "Si 7.085 6.703 27.667", "Si 0.799 2.258 27.667", "Si 7.035 -0.001 27.667", "Si 3.892 4.444 27.667", "Ge -0.014 0.020 27.631", "Ge 6.273 4.465 27.631", "Si 3.937 1.100 29.586", "Si 10.224 5.545 29.586", "Si 6.313 7.774 29.617", "Si 9.456 3.328 29.617", "Ge 3.931 7.776 29.623", "Ge 7.075 3.331 29.623", "Si 6.283 1.084 29.617", "Si 3.139 5.530 29.617", "Si -0.003 0.005 31.581", "Si 6.283 4.451 31.580", "Si 7.046 6.670 31.565", "Si 0.760 2.225 31.566", "Si 7.080 0.026 31.566", "Si 3.936 4.472 31.566", "Ge 3.138 2.232 31.533", "Ge 9.424 6.676 31.532", "Si 3.937 7.769 33.492", "Si 7.080 3.324 33.492", "Si 6.283 7.753 33.515", "Si 9.427 3.308 33.515", "Si 6.313 1.106 33.515", "Si 3.169 5.551 33.515", "Ge 3.934 1.104 33.529", "Ge 10.220 5.550 33.529", "Si 3.139 2.230 35.480", "Si 9.425 6.675 35.481", "Si 7.078 6.693 35.465", "Si 0.792 2.247 35.465", "Si 7.047 0.003 35.465", "Si 3.904 4.448 35.465", "Ge -0.004 0.006 35.440", "Ge 6.283 4.451 35.440", "Si 3.936 1.102 37.393", "Si 10.223 5.547 37.392", "Si 6.312 7.774 37.415", "Si 9.456 3.329 37.414", "Ge 3.933 7.771 37.436", "Ge 7.078 3.326 37.435", "Si 6.283 1.085 37.415", "Si 3.140 5.530 37.415", "Si -0.006 0.008 39.385", "Si 6.281 4.453 39.384", "Si 7.047 6.672 39.365", "Si 0.760 2.227 39.365", "Si 7.077 0.024 39.365", "Si 3.934 4.470 39.365", "Ge 3.139 2.228 39.342", "Ge 9.425 6.673 39.341", "Si 3.935 7.770 41.296", "Si 7.079 3.325 41.295", "Si 6.282 7.753 41.316", "Si 9.426 3.308 41.316", "Si 6.312 1.106 41.315", "Si 3.169 5.552 41.315", "Ge 3.934 1.104 41.338", "Ge 10.220 5.550 41.338", "Si 3.136 2.231 43.287", "Si 9.423 6.676 43.287", "Si 7.076 6.692 43.266", "Si 0.789 2.247 43.266", "Si 7.046 0.004 43.266", "Si 3.903 4.450 43.265", "Ge -0.005 0.005 43.245", "Ge 6.281 4.450 43.244", "Si 3.934 1.103 45.199", "Si 10.221 5.549 45.199", "Si 6.313 7.775 45.215", "Si 9.456 3.330 45.215", "Ge 3.934 7.772 45.240", "Ge 7.077 3.327 45.240", "Si 6.281 1.086 45.216", "Si 3.138 5.531 45.215", "Si -0.008 0.010 47.188", "Si 6.279 4.455 47.188", "Si 7.047 6.672 47.166", "Si 0.760 2.227 47.166", "Si 7.076 0.025 47.165", "Si 3.932 4.470 47.165", "Ge 3.139 2.228 47.151", "Ge 9.426 6.673 47.151", "Si 3.932 7.773 49.100", "Si 7.076 3.328 49.100", "Si 6.279 7.753 49.114", "Si 9.423 3.308 49.114", "Si 6.313 1.108 49.114", "Si 3.170 5.553 49.114", "Ge 3.935 1.102 49.148", "Ge 10.222 5.549 49.149", "Si 3.134 2.234 51.095", "Si 9.420 6.680 51.095", "Si 7.074 6.695 51.063", "Si 0.788 2.250 51.063", "Si 7.045 0.005 51.064", "Si 3.902 4.451 51.064", "Ge -0.003 0.003 51.057", "Ge 6.283 4.449 51.057", "Si 3.921 1.121 53.023", "Si 10.208 5.566 53.023", "Si 6.323 7.781 53.014", "Si 9.467 3.336 53.014", "Ge 3.941 7.761 53.052", "Ge 7.085 3.316 53.051", "Si 6.271 1.078 53.013", "Si 3.128 5.523 53.013"], "doped": ["Si -0.014 0.024 0.716", "Si 6.272 4.469 0.716", "Si 7.082 6.679 0.687", "Si 0.795 2.234 0.687", "Si 7.062 -0.003 0.687", "Si 3.919 4.443 0.687", "Si 3.149 2.218 0.701", "Si 9.435 6.664 0.701", "Si 3.925 7.788 2.622", "Si 7.069 3.343 2.622", "Si 6.284 7.787 2.611", "Si 9.427 3.342 2.611", "Si 6.283 1.119 2.611", "Si 3.140 5.564 2.611", "Si 3.929 1.114 2.624", "Si 10.216 5.560 2.625", "Si 3.139 2.232 4.541", "Si 9.426 6.677 4.541", "Si 7.069 6.674 4.536", "Si 0.782 2.228 4.536", "Si 7.072 0.008 4.536", "Si 3.928 4.453 4.536", "Si -0.001 0.005 4.547", "Si 6.285 4.451 4.547", "Si 3.926 1.119 6.463", "Si 10.213 5.564 6.464", "Si 6.284 7.786 6.461", "Si 9.427 3.341 6.461", "Si 3.927 7.785 6.468", "Si 7.071 3.340 6.468", "Si 6.284 1.118 6.461", "Si 3.141 5.564 6.461", "Si -0.003 0.007 8.390", "Si 6.284 4.453 8.389", "Si 7.071 6.675 8.386", "Si 0.784 2.229 8.386", "Si 7.070 0.006 8.386", "Si 3.926 4.452 8.386", "Si 3.141 2.229 8.387", "Si 9.428 6.674 8.388", "Si 3.927 7.786 10.312", "Si 7.070 3.340 10.312", "Si 6.284 7.786 10.310", "Si 9.427 3.341 10.310", "Si 6.284 1.118 10.310", "Si 3.141 5.563 10.310", "Si 3.927 1.118 10.310", "Si 10.213 5.563 10.311", "Si 3.141 2.229 12.233", "Si 9.427 6.675 12.235", "Si 7.070 6.674 12.234", "Si 0.784 2.229 12.234", "Si 7.070 0.006 12.234", "Si 3.927 4.451 12.234", "Si -0.002 0.007 12.235", "Si 6.284 4.452 12.235", "Si 3.927 1.117 14.156", "Si 10.213 5.563 14.158", "Si 6.284 7.786 14.158", "Si 9.427 3.341 14.158", "Si 3.927 7.785 14.158", "Si 7.070 3.340 14.158", "Si 6.284 1.118 14.158", "Si 3.141 5.563 14.158", "Si -0.002 0.006 16.081", "Si 6.284 4.451 16.081", "Si 7.070 6.673 16.082", "Si 0.784 2.228 16.082", "Si 7.071 0.006 16.082", "Si 3.927 4.451 16.082", "Si 3.141 2.229 16.078", "Si 9.427 6.674 16.082", "Si 3.928 7.785 18.003", "Si 7.070 3.339 18.003", "Si 6.285 7.785 18.007", "Si 9.427 3.341 18.006", "Si 6.285 1.117 18.007", "Si 3.140 5.563 18.006", "Si 3.927 1.116 17.999", "Si 10.213 5.563 18.005", "Si 3.141 2.229 19.920", "Si 9.429 6.672 19.931", "Si 7.072 6.672 19.932", "Si 0.783 2.228 19.929", "Si 7.071 0.004 19.932", "Si 3.928 4.451 19.929", "Si -0.002 0.007 19.924", "Si 6.283 4.451 19.924", "Si 3.932 1.109 21.834", "Si 10.218 5.556 21.851", "Si 6.285 7.780 21.859", "Si 9.422 3.338 21.853", "Si 3.928 7.788 21.847", "Si 7.067 3.340 21.847", "Si 6.288 1.115 21.859", "Si 3.144 5.567 21.853", "Si 0.003 -0.002 23.775", "Si 6.289 4.444 23.775", "Si 7.082 6.665 23.781", "Si 0.767 2.227 23.780", "Si 7.074 -0.008 23.780", "Si 3.933 4.466 23.780", "Si 3.116 2.264 23.711", "Si 9.433 6.666 23.772", "Si 3.948 7.755 25.673", "Si 7.091 3.309 25.673", "Si 6.296 7.781 25.702", "Si 9.442 3.341 25.715", "Si 6.284 1.104 25.703", "Si 3.134 5.549 25.716", "Si 3.896 1.161 25.629", "Si 10.213 5.563 25.701", "Si 3.146 2.221 27.645", "Si 9.451 6.640 27.653", "Si 7.079 6.648 27.665", "Si 0.805 2.270 27.657", "Si 7.092 -0.012 27.665", "Si 3.880 4.444 27.658", "Ge 0.046 0.016 27.621", "Ge 6.258 4.409 27.621", "Si 3.924 1.120 29.636", "Si 10.230 5.538 29.587", "Si 6.317 7.762 29.628", "Si 9.462 3.325 29.614", "Ge 3.939 7.766 29.634", "Ge 7.084 3.322 29.634", "Si 6.295 1.078 29.627", "Si 3.143 5.524 29.614", "Si 0.000 0.002 31.583", "Si 6.286 4.447 31.583", "Si 7.053 6.664 31.576", "Si 0.741 2.225 31.571", "Si 7.084 0.018 31.575", "Si 3.943 4.490 31.571", "Ge 3.118 2.260 31.582", "Ge 9.430 6.669 31.537", "Si 3.939 7.772 33.497", "Si 7.078 3.324 33.497", "Si 6.285 7.751 33.519", "Si 9.423 3.309 33.521", "Si 6.316 1.105 33.519", "Si 3.172 5.556 33.521", "Ge 3.939 1.100 33.548", "Ge 10.224 5.547 33.536", "Si 3.138 2.233 35.490", "Si 9.426 6.676 35.484", "Si 7.080 6.694 35.469", "Si 0.791 2.250 35.469", "Si 7.047 0.004 35.469", "Si 3.904 4.451 35.470", "Ge -0.004 0.009 35.445", "Ge 6.281 4.454 35.445", "Si 3.936 1.105 37.399", "Si 10.222 5.550 37.396", "Si 6.313 7.777 37.418", "Si 9.456 3.332 37.418", "Ge 3.935 7.774 37.439", "Ge 7.078 3.328 37.439", "Si 6.283 1.087 37.418", "Si 3.139 5.533 37.418", "Si -0.006 0.011 39.386", "Si 6.281 4.456 39.386", "Si 7.047 6.674 39.368", "Si 0.760 2.229 39.367", "Si 7.078 0.028 39.367", "Si 3.934 4.473 39.367", "Ge 3.138 2.233 39.347", "Ge 9.425 6.678 39.345", "Si 3.935 7.775 41.297", "Si 7.078 3.329 41.297", "Si 6.282 7.757 41.316", "Si 9.425 3.312 41.316", "Si 6.312 1.111 41.316", "Si 3.169 5.556 41.316", "Ge 3.934 1.107 41.341", "Ge 10.221 5.552 41.339", "Si 3.137 2.235 43.288", "Si 9.424 6.680 43.287", "Si 7.077 6.697 43.266", "Si 0.790 2.252 43.266", "Si 7.046 0.008 43.266", "Si 3.903 4.453 43.266", "Ge -0.006 0.011 43.245", "Ge 6.281 4.456 43.245", "Si 3.934 1.108 45.199", "Si 10.220 5.554 45.199", "Si 6.312 7.780 45.215", "Si 9.455 3.335 45.214", "Ge 3.934 7.776 45.239", "Ge 7.077 3.331 45.239", "Si 6.280 1.090 45.214", "Si 3.137 5.535 45.214", "Si -0.008 0.014 47.185", "Si 6.279 4.459 47.185", "Si 7.046 6.677 47.164", "Si 0.759 2.232 47.163", "Si 7.076 0.031 47.163", "Si 3.932 4.476 47.163", "Ge 3.138 2.234 47.150", "Ge 9.424 6.680 47.149", "Si 3.932 7.779 49.097", "Si 7.075 3.334 49.097", "Si 6.278 7.758 49.111", "Si 9.422 3.313 49.111", "Si 6.313 1.114 49.111", "Si 3.169 5.560 49.111", "Ge 3.934 1.107 49.145", "Ge 10.221 5.553 49.145", "Si 3.134 2.239 51.090", "Si 9.421 6.685 51.090", "Si 7.075 6.701 51.059", "Si 0.789 2.255 51.059", "Si 7.044 0.011 51.059", "Si 3.901 4.456 51.059", "Ge -0.004 0.010 51.053", "Ge 6.282 4.455 51.053", "Si 3.921 1.126 53.018", "Si 10.208 5.572 53.018", "Si 6.322 7.787 53.008", "Si 9.466 3.342 53.008", "Ge 3.941 7.766 53.045", "Ge 7.085 3.320 53.045", "Si 6.271 1.083 53.008", "Si 3.127 5.528 53.008", "Cu 4.675 0.062 27.592"]}, "run_times": ["r²SCAN relaxation in our DFT code, 42 runs (224 to 225 atoms): 134 to 703 s each on 16 vCPUs (AMD EPYC, Intel Xeon).", "search of the dopant's sites with the learned potential PET-MAD (224 atoms): 494 s on 16 vCPUs (Intel Xeon).", "r²SCAN single point in our DFT code, 19 runs (2 to 225 atoms): 4 to 402 s each on 16 vCPUs (AMD EPYC).", "r²SCAN relaxation in our DFT code, 10 runs (225 to 449 atoms): 118 to 655 s each on 32 vCPUs (AMD EPYC).", "r²SCAN single point in our DFT code, 13 runs (224 to 449 atoms): 272 to 694 s each on 32 vCPUs (AMD EPYC).", "HSE06 single point in our DFT code, 5 runs (224 to 225 atoms): 269 to 514 s each on 60 vCPUs (Intel Xeon).", "HSE06 single point in our DFT code, 5 runs (224 to 225 atoms): 109 to 175 s each on 32 vCPUs (AMD EPYC).", "r²SCAN band edges of a bulk crystal in our DFT code, 4 runs (2 to 8 atoms): 4 to 16 s each on 16 vCPUs (AMD EPYC).", "HSE06 band edges of a bulk crystal in our DFT code, 2 runs (2 to 8 atoms): 6 to 18 s each on 16 vCPUs (AMD EPYC)."]}